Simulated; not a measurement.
{"formula": "C13H11ClCuN3", "space_group": "Cmc2_1", "property": "point defect", "of": {"defect": "S on Cl's site"}, "method": {"name": "HSE06 supercell at one k-point, with the atoms held where r²SCAN+rVV10 left them after a search in PBEsol, and corrected for its size", "program": "VASP 6.6.1, with our DFT code for the band gap and the permittivities, and pydefect 0.10.1 for the correction"}, "notes": ["Charges from +1 to −1 were calculated, in a supercell of 116 atoms whose images lie 11.5 Å apart. There, at one mean-value k-point, away from Γ, VASP relaxed ten defect structures with PBEsol, and then, with r²SCAN+rVV10, the best at each charge that the defect held. A relaxation stops, often at its first step in the second functional, once it is predicted to gain under 4 meV more in the first or 8 meV in the second, and that gain is counted. One that runs out of steps may have up to 50 meV left. The size correction (after Kumagai and Oba) uses a static permittivity of 3.7 to 7.7 by axis.", "Only the nearest neighbours are listed, so longer bonds may be left out.", "The remaining notes are on the crystal's structure and ground state.", "r²SCAN binds monovalent Cu in halides too weakly against divalent Cu and the metal, by 0.3 to 0.5 eV for each Cu atom in our tests against measurement. So it makes the real CuCl, CuBr and CuI unstable, and halides with less Cu too stable.", "r²SCAN+rVV10 puts Cu's and Ag's filled d levels too high, so such a compound's gap is typically 0.6 to 1.1 eV too narrow, and can close."], "caution": "Some of these results are doubtful; see the notes after them.", "values": {"host_band_gap_eV": 2.47, "stable_charges": [0, -1], "further_charges_may_be_stable": true, "transition_levels": [{"charges": "0/-1", "above_valence_band_eV": 1.68, "below_conduction_band_eV": 0.79}]}, "structure": {"cell": {"a": 13.833, "b": 11.519, "c": 7.121}, "sites": [["Cu", "4a", 0, 0.1105, 0.0022], ["C", "4a", 0, 0.4906, 0.2332], ["C", "8b", 0.0852, 0.3202, 0.1176], ["C", "8b", 0.0874, 0.4351, 0.196], ["C", "8b", 0.1724, 0.263, 0.0785], ["C", "8b", 0.1789, 0.4867, 0.2321], ["C", "8b", 0.2371, 0.0699, 0.6915], ["C", "8b", 0.2392, 0.1837, 0.6115], ["N", "4a", 0, 0.2661, 0.0797], ["N", "8b", 0.1537, 0.2384, 0.5751], ["H", "4a", 0, 0.4219, 0.7903], ["H", "8b", 0.0964, 0.1861, 0.5489], ["H", "8b", 0.157, 0.3093, 0.4917], ["H", "8b", 0.1699, 0.1766, 0.0172], ["H", "8b", 0.1676, 0.0297, 0.7197], ["H", "8b", 0.1805, 0.4268, 0.7925], ["Cl", "4a", 0, 0.054, 0.3749]], "relaxed_in": "r²SCAN+rVV10", "starting_structure": "a measured one from the Crystallography Open Database"}, "ground_state": {"method": "r²SCAN+rVV10", "program": "our DFT code", "energy_above_hull_meV_per_atom": 166, "magnetic_order": "none"}, "notes_on_the_results": {"notes": ["VASP then ran HSE06 on two of the defect's structures and on the perfect cell, with the atoms held. Those are the states that were stable in r²SCAN or might become so, and the hybrid hasn't tested any other charge. The valence-band top is the perfect cell's highest level, moved by r²SCAN's step from its k-point to the true top, and the gap of 2.5 eV is HSE06's by our DFT code.", "As the Fermi level rises through the gap, the defect's charge goes from 0 to −1. (0/−1) lies 1.68 eV above the valence-band top and 0.79 eV below the conduction-band bottom. No positive state was found to be stable in the gap.", "Counting from the valence-band top, the study from r²SCAN+rVV10's energies, in the same gap, has (0/−1) at 1.71 eV.", "At a charge of −1, it has 2 Cu at 2.08 to 2.18 Å and 2 H at 2.19 Å, where Cl had 1 Cu at 2.10 Å and 2 H at 2.37 Å. At a charge of 0, with one unpaired electron and 72% of the atoms' spin on one Cu and one S, it has 2 Cu at 2.07 to 2.20 Å and 2 H at 2.29 Å, where Cl had 1 Cu at 2.10 Å and 2 H at 2.37 Å.", "The study in r²SCAN has these doubts, which the hybrid hasn't tested. A second hole may bond this S to a neighbouring anion, and the search began from few such forms, if any. In our runs most acceptors of this kind with so deep a level also had a stable positive charge, so one may have been missed here, with its level.", "HSE06 often makes so wide a gap too narrow, by a few tenths of an eV or, in the widest, by over 2 eV, so levels may lie further from one edge or both than is given, and one just inside the true gap may be missed.", "The remaining notes are on the crystal's structure and ground state.", "Its volume ends 5% smaller than in the measured structure from which it began. The calculation leaves out thermal and zero-point expansion."], "on_the_method": {"known_error": "Only two deep acceptors' levels were checked, which were 0.06 and 0.13 eV deeper than measured."}}, "run_times": {"this_property": ["Our DFT code, r²SCAN single point (58 atoms, 16 k-points): 22 s on 4 vCPUs (AMD EPYC).", "Our DFT code, r²SCAN single point (58 atoms, 64 k-points): 21 s on 16 vCPUs (AMD EPYC).", "Our DFT code, r²SCAN single point with band energies, 2 runs (58 atoms, 16 k-points): 21 s (bands at 23 k-points) and 37 s (bands at 47 k-points) on 16 vCPUs (AMD EPYC).", "Our DFT code, HSE06 single point with band energies (58 atoms, 36 k-points, bands at 3 k-points): 4.4 min on 32 vCPUs (Intel Xeon).", "Our DFT code, r²SCAN single point with band energies (58 atoms, 36 k-points, bands at 4 k-points): 17 s on 16 vCPUs (Intel Xeon).", "Our DFT code, r²SCAN DFPT Γ-point phonons, permittivity and Born charges with their ground state (58 atoms, 32 k-points, further k-points of its own for the field's response): 3.2 min on 16 vCPUs (Intel Xeon).", "pydefect, finite-size charge corrections, 11 runs: 2 to 3 s each on 4 vCPUs, summing to 26 s.", "Its runs, timed or not, include those on the perfect crystal, and the semilocal search for the defect's structures."]}}